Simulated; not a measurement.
{"formula": "Y4NiCu3", "space_group": "Pm", "property": "electric field gradients and quadrupole couplings", "method": {"name": "r²SCAN", "program": "our DFT code", "known_error": "In our tests on 74 crystals, 83 quadrupole couplings of various elements lay typically 10% from the measured ones, and within 25% four times in five, though small ones can be far off."}, "notes": ["The gradients are for atoms at rest. Vzz is the tensor's principal value of largest size. A coupling is the size of eQVzz/h, for the isotope's tabulated quadrupole moment Q (Stone, IAEA, INDC(NDS)-0833, 2021). A site's number counts its element's sites in the structure's order.", "The gradient at Ni is less sure than the known error says. In our repeats of gradients over 0.3 × 10²¹ V/m² that passed our other checks, our DFT code's and VASP's sizes differed by over a quarter at 17 of 48 sites of Ni and 12 of 44 of Ir, against 4% of all others."], "caution": "Some of these results are doubtful; see the notes after them.", "structure": {"cell": {"a": 5.348, "b": 4.411, "c": 7.155, "beta": 90.21}, "sites": [["Y", "1a", 0, 0, 0], ["Y", "1a", 0.2381, 0, 0.509], ["Y", "1b", 0.5024, 0.5, 0.1323], ["Y", "1b", 0.7275, 0.5, 0.6468], ["Ni", "1a", 0.4893, 0, 0.8545], ["Cu", "1a", 0.7485, 0, 0.3548], ["Cu", "1b", 0.2406, 0.5, 0.7885], ["Cu", "1b", 0.9896, 0.5, 0.2938]], "relaxed_in": "r²SCAN", "starting_structure": "a guess, made by putting other elements into another crystal's structure, and relaxing or resizing it with learned potentials"}, "values": {"sites": {"Y1": {"Vzz_1e21_V_per_m2": 4.01, "asymmetry": 0.76}, "Y2": {"Vzz_1e21_V_per_m2": 5.83, "asymmetry": 0.5}, "Y3": {"Vzz_1e21_V_per_m2": 5.94, "asymmetry": 0.5}, "Y4": {"Vzz_1e21_V_per_m2": 6.02, "asymmetry": 0.39}, "Ni": {"Vzz_1e21_V_per_m2": -4.59, "asymmetry": 0.03, "isotope": "61Ni", "quadrupole_coupling_size_MHz": 18.0, "highest_NQR_line_MHz": 8.98}, "Cu1": {"Vzz_1e21_V_per_m2": -5.61, "asymmetry": 0.26, "Vzz_axis": "along b", "isotope": "63Cu", "quadrupole_coupling_size_MHz": 29.9, "highest_NQR_line_MHz": 15.1}, "Cu2": {"Vzz_1e21_V_per_m2": -5.98, "asymmetry": 0.23, "Vzz_axis": "along b", "isotope": "63Cu", "quadrupole_coupling_size_MHz": 31.8, "highest_NQR_line_MHz": 16.0}, "Cu3": {"Vzz_1e21_V_per_m2": -5.33, "asymmetry": 0.25, "Vzz_axis": "along b", "isotope": "63Cu", "quadrupole_coupling_size_MHz": 28.3, "highest_NQR_line_MHz": 14.3}}}, "ground_state": {"method": "r²SCAN", "program": "our DFT code", "energy_above_hull_meV_per_atom": 0, "magnetic_order": "none"}, "notes_on_the_results": {"notes": ["By Löwdin's projections, Cu1's d orbitals hold 9.70 electrons, and dxy + dx²−y² − (dxz + dyz)/2 − dz² is 0.00, with z along the axis of Vzz; Cu2's d orbitals hold 9.69 electrons, and dxy + dx²−y² − (dxz + dyz)/2 − dz² is 0.00, with z along the axis of Vzz; Cu3's d orbitals hold 9.70 electrons, and dxy + dx²−y² − (dxz + dyz)/2 − dz² is 0.00, with z along the axis of Vzz. These counts move charge from anions to cations, so they compare only between sites with like neighbours, and to about 0.03 electron. A positive imbalance makes Vzz more positive, but uneven p orbitals, which aren't counted, often outweigh it.", "At Y1, Y2, Y3, Y4 and Ni, a coarser mesh of k-points may change the gradient by up to a quarter, or by 0.04 × 10²¹ V/m² where it is small."]}, "run_times": {"this_property": ["Our DFT code, r²SCAN single point with electric field gradients, 2 runs (8 atoms): 43 s (1,080 k-points) and 89 s (2,288 k-points) on 16 vCPUs (AMD EPYC).", "Our DFT code, r²SCAN single point (8 atoms, 560 k-points): 27 s on 16 vCPUs (AMD EPYC).", "Together these used 42 vCPU-minutes."]}}